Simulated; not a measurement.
{"formula": "CsLiIn2Cl8", "space_group": "R-3", "property": "effective masses", "method": {"name": "r²SCAN+rVV10 without spin–orbit coupling or phonons, as the bare bands' conductivity masses, averaged over each edge's carriers at 300 K", "program": "The DFT code and BoltzTraP2 26.3.1", "known_error": "We have no test on bands as narrow as its holes', whose masses depend strongly on the functional, and whose real carriers often hop as small polarons, while in our tests the electrons' masses of 12 semiconductors were 8% off HSE06's."}, "notes": ["A carrier's mass is the harmonic mean over directions.", "The distance to the next band is the least at one k-point, among the states within 0.1 eV of the edge.", "Spin–orbit coupling on its heavy atoms can change the masses markedly.", "Spin–orbit coupling splits a degenerate valence top, and can make the holes' density-of-states mass lighter.", "The remaining notes are on the crystal's structure and ground state.", "The gap of a halide in r²SCAN+rVV10 is typically 25 to 35% too narrow, by our tests."], "values": {"electron_mass_mₑ": 0.63, "electron_masses_by_direction_mₑ": {"in the ab plane": 0.6, "along c": 0.72}, "electron_density_of_states_mass_mₑ": 0.61, "effective_density_of_conduction_states_at_300_K_per_cm3": 1.2e+19, "conduction_bottom_at": "Γ", "distance_to_the_next_conduction_band_eV": 0.52, "hole_mass_mₑ": 6.6, "hole_masses_by_direction_mₑ": {"in the ab plane": 5.7, "along c": 9.7}, "hole_density_of_states_mass_mₑ": 13, "effective_density_of_valence_states_at_300_K_per_cm3": 1.2e+21, "valence_top_at": "Γ", "distance_to_the_next_valence_band_eV": 0.0}, "structure": {"cell": {"a": 6.467, "c": 27.171}, "sites": [["Cs", "3a", 0, 0, 0], ["Li", "3b", 0, 0, 0.5], ["In", "6c", 0, 0, 0.2424], ["Cl", "6c", 0, 0, 0.3302], ["Cl", "18f", -0.0039, 0.3537, 0.2202]], "relaxed_in": "r²SCAN+rVV10", "starting_structure": "a calculated one from the Alexandria database"}, "ground_state": {"method": "r²SCAN+rVV10", "program": "dft", "energy_above_hull_meV_per_atom": 50, "magnetic_order": "none"}, "notes_on_the_results": {"notes": ["Two bands meet at the valence top, to within 5 meV."]}, "run_times": {"this_property": ["r²SCAN+rVV10 single point with band energies, 5 runs (12 atoms, 32 k-points): from 9 s (bands at 254 k-points) to 21 s (bands at 320 k-points) on 16 vCPUs (Intel Xeon), summing to 76 s.", "r²SCAN+rVV10 single point with band energies (12 atoms, 32 k-points, bands at 28 k-points): 21 s on 4 vCPUs (Intel Xeon).", "BoltzTraP2, band interpolation and Boltzmann transport (12 atoms, 9 bands, 563 irreducible k-points): 16 s on 4 vCPUs (Intel Xeon).", "Together these used 23 vCPU-minutes."]}}